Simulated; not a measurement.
{"what": "The least recoil energy that knocks MoF off a surface, as in sputtering and in the ion step of plasma atomic layer etching", "surface": "a monolayer of MoS₂, then modified (S replaced by F: 4 in the cell, or 2.9 per nm²)", "kick": "It's given to the group MoF, led by its Mo, with ligands that it shared with its neighbours, along the outward normal. All its atoms get the same velocity, whereas a real collision usually hits one. Of a recoil of the Mo alone, only 83% would be the motion of the group as a whole, so its threshold could be quite different.", "series": "Other records change the material, its ending, the modifier, its coverage, the kicked atoms or the angle.", "method": "Born–Oppenheimer molecular dynamics in plane-wave PAW DFT, with r²SCAN in VASP, a cutoff of 400 eV and no dipole correction. It has Γ alone, Gaussian smearing of 0.08 eV, whose free energy it follows, and the PAW files F, Mo and S.", "search": "The kicked atoms are given one common velocity, and the rest start still, at 0 K. Velocity Verlet moves them on VASP's forces, with no thermostat and a time step that keeps each move under about 0.1 Å. As bonds stretch, the electrons are solved again from spin-polarised starts, and a lower state is taken. A trial near the threshold then goes back to about where that state became the lower. The energy that it still gains is added to the outward motion of the kicked atoms and their ligands. A trial ends once the leading atom has turned back, or has come clear, with whatever it carries, by 2.5 Å more than the covalent radii's sum and at least 4 Å, or by 0.8 Å less once it's over the whole slab and pulled by under 0.2 eV/Å. One that does neither in 1.6 ps or 700 steps, or that nears the slab's next image, counts as not leaving. One that is clear counts as leaving if it has energy to spare. That is its kinetic energy along the normal, less the binding that remains and the numerical drift of the total energy, of which a hot molecule, or one with atoms that weren't kicked, is charged only its rise's share. The binding comes from the slab and the fragment calculated apart, each neutral and as it stands. Kicks are tried until one that takes it off and one that doesn't lie within 6%. That assumes that a stronger kick never does less, which can fail where the atom runs into others or can take them with it. Where that seemed likely, a weaker kick was tried too.", "limits": "This is one site and one direction, and counts only the first flight. What leaves is taken to be neutral, and the electrons stay in their lowest state that was found. Their total spin is free to change, which a real flight may be too quick for, and would then cost more. There are no vibrations, which would spread the threshold, and no spin–orbit coupling, which would lower it for a heavy open-shell atom. It isn't the ion energy at which sputtering begins, since an ion passes on only part of its energy, and that has to be turned outwards.", "check_against_measurements": "Three thresholds in r²SCAN were checked against electron-beam damage. A threshold's largest part is the energy to free an atom, which was checked by 24 elements' cohesive energies, without zero-point or spin–orbit terms. In r²SCAN those are a mean of 0.36 eV (6%) off, and the differences between elements 0.51 eV (25%), of which 94% have the right sign. The three thresholds meet the marks that were set beforehand, and those differences miss theirs, of 20%. Neither check has a surface of this sort, so it's unchecked.", "slab": "Mo₁₆F₄S₂₈, over 140 Å². The sheet has the bulk crystal's lattice, and hangs free. The modified layer is the lowest, in r²SCAN+rVV10 in our DFT code, of those that learned potentials proposed after 11,507 trial structures. A plasma leaves a layer that is less ordered, and often thicker. Its lattice is r²SCAN+rVV10's, from our DFT code. Its free atoms were relaxed in r²SCAN in VASP, to a largest force of 0.04 eV/Å.", "threshold_in_r²SCAN": {"eV": 11.0, "between_eV": [10.73, 11.29], "found": "as the middle of those two kicks, to within 2.5%", "the_Mo_leaves_just_above_it_as": "MoF₂"}, "the_kicked_atoms": {"about": "In r²SCAN, before the kick. Bonds are judged by distance, up to 1.25 times the covalent radii's sum, but none is counted between a compound's cations, and only one for an H on a non-metal. Bader's charges scatter by about 0.1 e between like atoms.", "kicked_mass_Da": 114.9, "depth_of_the_Mo_under_the_highest_atom_Å": 1.51, "bonds_to_the_rest_Å": {"Mo–S": [2.35, 2.4, 2.4], "Mo–F": [2.08, 2.25], "F–Mo": [2.22]}, "bonds_within_the_group_Å": {"Mo–F": [2.1]}, "in_the_way": "Going straight, a kicked Mo would pass 1.89 Å from F 45. They're 2.25 Å apart at rest, and their covalent radii sum to 2.11. So it probably has to squeeze past, and the threshold may not be a measure of its bonds alone.", "Bader_charges_e": {"the_kicked_Mo": 1.33, "the_whole_group": 0.65, "mean_of_the_atoms_that_hold_it": {"F": -0.67, "Mo": 1.2, "S": -0.59}}, "the_slab's_gap_on_these_k_points_eV": 0.55}, "frozen_removal_energy": {"about": "The energy to take the kicked atoms far away with every atom frozen, theirs and the slab's, as single points on the r²SCAN structure. The slab and the free atoms are each neutral, and each the lowest that a few starting spins led to. The other methods start from r²SCAN's electronic states, and only rVV10 has long-range dispersion. Nothing relaxes, so it's more than a desorption energy.", "eV": {"r²SCAN": 8.27, "r²SCAN+rVV10": 8.69, "PBEsol": 9.63, "RPBE": 7.19, "HSE06": 7.78}, "the_methods": "agree that it costs energy", "spread_eV": 2.44, "spread_%_of_r²SCAN's": 29.5, "moments_in_r²SCAN_μB": {"free MoF": 5, "the slab that is left": 1.0}}, "trials_in_r²SCAN": [{"kick_eV": 9.686, "outcome": "the Mo turned back", "after_fs": 346, "steps_calculated": 114, "highest_rise_of_the_group's_centre_Å": 4.35, "gained_by_changes_of_spin_state_eV": 0.08, "drift_of_the_total_energy_%_of_the_kick": 1.1}, {"kick_eV": 10.73, "outcome": "the Mo turned back", "after_fs": 379, "steps_calculated": 129, "highest_rise_of_the_group's_centre_Å": 4.49, "gained_by_changes_of_spin_state_eV": 0.05, "drift_of_the_total_energy_%_of_the_kick": 0.1}, {"kick_eV": 11.29, "outcome": "MoF₂ leaves", "after_fs": 297, "steps_calculated": 107, "highest_rise_of_the_group's_centre_Å": 5.88, "kinetic_energy_along_the_normal_eV": 1.15, "binding_that_remains_eV": 0.1, "spare_eV": 1.08, "gained_by_changes_of_spin_state_eV": 0.07, "drift_of_the_total_energy_%_of_the_kick": -0.5}, {"kick_eV": 11.88, "outcome": "MoF₂ leaves", "after_fs": 258, "steps_calculated": 99, "highest_rise_of_the_group's_centre_Å": 6.29, "kinetic_energy_along_the_normal_eV": 2.9, "binding_that_remains_eV": 0.06, "spare_eV": 2.82, "gained_by_changes_of_spin_state_eV": 0.08, "drift_of_the_total_energy_%_of_the_kick": 0.1}], "the_slowest_flight_that_left": {"about": "In r²SCAN, after the kick of 11.29 eV. The rise, the kinetic energy and the pull are along the normal, for the centre of mass of the kicked atoms with any ligands that hung on them, less any that have broken away. Their moment is that within the PAW spheres, which hold only part of it.", "columns": ["fs", "rise_Å", "kinetic_energy_eV", "the_cell's_potential_energy_eV", "pull_back_eV_per_Å", "moment_μB"], "rows": [[13.73, 0.56, 7.83, 2.86, 9.92, 0.0], [28.15, 1.02, 4.97, 3.92, 2.6, 2.72], [46.95, 1.53, 4.1, 5.34, 1.22, 3.09], [65.55, 2.01, 3.6, 5.87, 0.9, 3.26], [88.39, 2.55, 3.19, 6.25, 0.17, 3.02], [108.01, 3.0, 3.03, 6.64, 1.42, 3.22], [133.88, 3.53, 2.01, 7.09, 2.19, 3.5], [164.79, 4.04, 1.81, 7.03, -3.05, 3.18], [193.4, 4.55, 1.42, 6.9, 2.79, 3.47], [231.2, 5.03, 1.25, 7.2, -2.61, 3.19], [267.16, 5.52, 0.72, 7.9, 1.3, 3.35]], "hardest_pull_eV_per_Å": 9.92, "at_a_rise_of_Å": 0.56, "as_MoF₂_comes_clear": {"angle_from_the_normal_deg": 2, "kinetic_energy_of_its_sideways_motion_eV": 0.0, "kinetic_energy_of_its_rotation_and_vibration_eV": 0.72, "kinetic_energy_of_the_slab_eV": 2.61, "largest_move_of_an_atom_of_the_slab_Å": 3.25}}, "tests_of_the_method": {"The frozen removal energy in r²SCAN on a shifted 2×2 mesh": {"eV": 8.23, "difference_eV": -0.03, "difference_%": -0.4}}, "structure": {"about": "In Å, with atoms counted from 0.", "cell": [[12.693, 0.0, 0.0], [-6.346, 10.992, 0.0], [0.0, 0.0, 17.1]], "symbols": ["S", "S", "S", "S", "S", "S", "S", "S", "S", "S", "S", "S", "S", "S", "S", "S", "Mo", "Mo", "Mo", "Mo", "Mo", "Mo", "Mo", "Mo", "Mo", "Mo", "Mo", "Mo", "Mo", "Mo", "Mo", "Mo", "S", "S", "S", "S", "S", "S", "S", "S", "S", "S", "S", "F", "F", "F", "S", "F"], "positions": [[1.574, 0.928, 2.048], [0.066, 3.707, 2.04], [-1.662, 6.45, 1.927], [-3.186, 9.16, 2.026], [4.7, 0.928, 2.046], [3.166, 3.681, 2.009], [1.577, 6.321, 2.079], [-0.024, 9.173, 2.0], [7.929, 0.891, 2.036], [6.41, 3.633, 1.916], [4.76, 6.532, 1.929], [3.166, 9.122, 2.052], [11.133, 0.904, 2.043], [9.516, 3.658, 1.964], [7.92, 6.415, 1.971], [6.323, 9.17, 2.025], [-0.008, 1.858, 3.588], [-1.615, 4.646, 3.475], [-3.2, 7.316, 3.532], [-4.783, 10.059, 3.596], [3.134, 1.87, 3.613], [1.674, 4.49, 3.633], [-0.09, 7.273, 3.442], [-1.612, 10.077, 3.594], [6.324, 1.849, 3.561], [4.822, 4.667, 3.359], [3.2, 7.265, 3.573], [1.575, 10.044, 3.591], [9.529, 1.845, 3.573], [7.937, 4.57, 3.498], [6.352, 7.323, 3.521], [4.747, 10.058, 3.616], [1.554, 0.91, 5.14], [-1.579, 6.385, 5.096], [-3.197, 9.113, 5.129], [-0.006, 9.049, 5.09], [7.919, 0.921, 5.121], [6.268, 3.728, 5.039], [4.794, 6.328, 5.08], [11.105, 0.937, 5.143], [9.533, 3.707, 5.082], [4.745, 0.949, 5.142], [3.141, 9.087, 5.144], [1.981, 6.066, 4.99], [7.922, 6.354, 4.79], [-0.011, 3.624, 4.852], [-0.007, -1.896, 5.141], [2.713, 3.412, 5.073]], "held_atoms": [], "kicked_atoms": [21, 43], "direction_of_the_kick": [0, 0, 1], "moves_of_over_0.2_Å_by_the_end_of_the_trial_at_11.29_eV": {"S 1": [-0.06, 0.26, 0.15], "S 2": [0.17, 0.05, 0.45], "S 3": [0.09, -0.04, 0.22], "S 5": [-0.34, 0.35, 0.88], "S 6": [-0.03, -0.26, 3.24], "S 7": [0.12, -0.1, 0.4], "S 8": [-0.06, -0.15, 0.28], "S 9": [-0.07, -0.01, 0.32], "S 10": [-0.09, 0.02, 0.42], "S 11": [-0.17, -0.07, 0.34], "S 12": [-0.12, -0.17, 0.09], "S 13": [-0.07, -0.03, 0.27], "S 14": [-0.02, -0.02, 0.39], "S 15": [0.02, -0.12, 0.24], "Mo 17": [-0.03, -0.1, 0.28], "Mo 18": [0.04, 0.05, 0.36], "Mo 21": [0.07, 0.53, 5.85], "Mo 22": [0.22, 0.07, 0.64], "Mo 23": [0.06, -0.07, 0.26], "Mo 24": [0.01, -0.06, 0.27], "Mo 25": [0.02, 0.03, 0.42], "Mo 26": [-0.06, 0.03, 0.5], "Mo 27": [0.0, -0.02, 0.44], "Mo 28": [-0.04, -0.12, 0.2], "Mo 29": [-0.07, -0.06, 0.34], "Mo 30": [-0.03, 0.0, 0.39], "Mo 31": [-0.03, -0.12, 0.16], "S 32": [0.05, 0.26, -0.11], "S 33": [0.0, -0.07, 0.3], "S 34": [-0.02, 0.09, 0.23], "S 35": [-0.06, 0.08, 0.47], "S 36": [0.02, 0.03, 0.35], "S 37": [-0.02, -0.1, 0.32], "S 38": [0.0, -0.01, 0.42], "S 40": [-0.06, -0.12, 0.21], "S 42": [0.13, 0.04, 0.41], "F 43": [-0.85, -2.05, 6.06], "F 44": [0.03, 0.02, 0.33], "F 45": [-0.39, -0.15, 0.16], "S 46": [0.07, 0.13, 0.22], "F 47": [0.73, 1.03, 3.58]}}, "run_times": ["r²SCAN relaxation in VASP (48 atoms): 498 s on 16 vCPUs (AMD EPYC).", "single point in VASP (r²SCAN), 6 runs (45 to 48 atoms): 112 to 486 s each on 16 vCPUs (AMD EPYC).", "single points of a free atom or molecule in VASP, in several spin states (r²SCAN), 3 runs (2 to 3 atoms): 464 to 607 s each on 16 vCPUs (AMD EPYC).", "a leg of a r²SCAN trajectory in VASP, 14 runs (48 atoms): 763 to 4,837 s each on 16 vCPUs (AMD EPYC, Intel Xeon).", "single points in VASP (r²SCAN, r²SCAN+rVV10, PBEsol, RPBE), 2 runs (46 to 48 atoms): 111 to 348 s each on 16 vCPUs (AMD EPYC, Intel Xeon).", "single points of a free atom or molecule in VASP, in several spin states (r²SCAN, r²SCAN+rVV10, PBEsol, RPBE) (2 atoms): 314 s on 16 vCPUs (AMD EPYC).", "r²SCAN single point in VASP, with Bader's charges by critic2 (48 atoms): 163 s on 16 vCPUs (AMD EPYC).", "single points in VASP (r²SCAN, HSE06), 2 runs (46 to 48 atoms): 647 to 1,787 s each on 16 vCPUs (AMD EPYC).", "single points of a free atom or molecule in VASP, in several spin states (r²SCAN, HSE06) (2 atoms): 395 s on 16 vCPUs (AMD EPYC)."]}